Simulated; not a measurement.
{"formula": "BaTa6O16", "space_group": "Amm2", "property": "second-order optical susceptibility", "method": {"name": "r²SCAN perturbation theory to third order, for the electrons at low frequency with the ions held", "program": "The DFT code, with our own scripts for the figures over directions", "known_error": "In our tests on 17 crystals with gaps over 1.5 eV in r²SCAN, a main entry was typically 15% from the one measured with infrared light and at worst 3 times it, in NaNO₂, and small entries were far rougher."}, "notes": ["The response has local fields but no excitons, and keeps r²SCAN's own gap, which is about 2.7 eV on its k-mesh, though a mesh can miss the band edges.", "d is half of χ⁽²⁾, in Voigt's notation with x, y and z along a, b and c. Symmetry, and Kleinman's at low frequency, gives the entries that aren't listed, and all change sign in the inverted crystal.", "A powder's d is Kurtz and Perry's root mean square over orientations, which ignores phase matching. The largest d is a size, without its sign.", "Miller's ratio is the powder's d over the cube of the mean linear susceptibility.", "The values leave out spin–orbit coupling.", "The remaining notes are on the crystal's structure and ground state.", "The gap in r²SCAN is typically 20 to 30% too narrow, by our tests."], "caution": "Some of these results are doubtful; see the notes after them.", "structure": {"cell": {"a": 3.882, "b": 10.283, "c": 15.124}, "sites": [["Ba", "2a", 0, 0, -0.0001], ["Ta", "2b", 0.5, 0, 0.1943], ["Ta", "2b", 0.5, 0, 0.4074], ["Ta", "4e", 0.5, 0.1852, 0.5848], ["Ta", "4e", 0.5, 0.1858, 0.8334], ["O", "2a", 0, 0, 0.1856], ["O", "2a", 0, 0, 0.4032], ["O", "2b", 0.5, 0, 0.5427], ["O", "2b", 0.5, 0, 0.8777], ["O", "4d", 0, 0.1763, 0.8515], ["O", "4d", 0, 0.1908, 0.5812], ["O", "4e", 0.5, 0.1225, 0.2944], ["O", "4e", 0.5, 0.1269, 0.0951], ["O", "4e", 0.5, 0.1504, 0.7112], ["O", "4e", 0.5, 0.1983, 0.4473]], "relaxed_in": "r²SCAN", "starting_structure": "a calculated one from the Materials Project"}, "values": {"powder_d_pm_per_V": 1.42, "largest_d_with_pump_and_harmonic_polarised_alike_pm_per_V": 1.97, "light_polarised_for_that_d": "at θ = 58° from z and φ = 90° from x", "d_pm_per_V": {"d32": 1.87, "d33": -1.13, "d31": 1.08}, "refractive_indices_for_light_polarised": {"along a": 2.401, "along b": 2.126, "along c": 2.196}, "miller_ratio_pm_per_V": 0.022}, "ground_state": {"method": "r²SCAN", "program": "dft", "energy_above_hull_meV_per_atom": 7, "magnetic_order": "none"}, "notes_on_the_results": {"notes": ["A vibration at Γ is imaginary, at 55i cm⁻¹, so in r²SCAN the crystal would distort, unless zero-point motion or heat holds it. The values are for the structure as it stands."]}, "run_times": {"this_property": ["r²SCAN DFPT Raman tensors and χ⁽²⁾ with their ground state (23 atoms, 16 k-points, 128-point k-mesh for the density and further k-points of its own for the field's response): 7.4 min on 16 vCPUs (AMD EPYC)."]}}